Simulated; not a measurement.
{"formula": "Fe2AlB2", "space_group": "Cmmm", "property": "magnetic moments under pressure", "method": {"name": "r²SCAN, from cells of slightly less and more volume with the shape and atoms relaxed, at 0 K", "program": "dft", "known_error": "In our tests of r²SCAN on three strongly magnetic metals, the net moment's fall with pressure was within 12% of the measured one in two of them, but three times too small in YFe₂, and in 29 crystals whose d ln m/d ln V was 1 or more, another meta-GGA found no magnetic order in half, and typically differed by a factor of two in the rest."}, "notes": ["The remaining notes are on the crystal's structure and ground state.", "r²SCAN can give a metal moments that are too large, or that the real one lacks, and can choose the wrong order."], "values": {"log_moment_slope_with_log_volume": 0.59, "hydrostatic_bulk_modulus_GPa": 229}, "structure": {"cell": {"a": 2.89, "b": 10.94, "c": 2.864}, "sites": [["Fe", "4i", 0, 0.1472, 0], ["Al", "2c", 0.5, 0, 0.5], ["B", "4j", 0, 0.2943, 0.5]], "relaxed_in": "r²SCAN", "starting_structure": "a measured one from the Crystallography Open Database"}, "measured": ["The measured bulk modulus is 162.4 GPa, at 298 K, by mechanical resonance, on a polycrystal (Bai et al., Journal of the American Ceramic Society, 2020).", "Crystals usually soften as they warm, so a modulus that is measured at room temperature tends to lie below the true one at 0 K."], "ground_state": {"method": "r²SCAN", "program": "dft", "energy_above_hull_meV_per_atom": 0, "magnetic_order": "ferromagnetic"}, "notes_on_the_results": {"notes": ["With 2% less and more volume (steps of 0.02 in ln V), and the shape and atoms relaxed, in the same magnetic order, the pressure changes by +4.76 and −4.40 GPa, which is a bulk modulus of 229 GPa. Each 1% of volume changes a by 0.30%, b by 0.35% and c by 0.35%.", "The integral of the spin density's size, which is 0.71 μB per atom, changes by −1.24% when squeezed and by +1.13% when stretched, so d ln m/d ln V is 0.59. The net moment changes by −0.014 and +0.008 μB per formula unit."]}, "run_times": {"this_property": ["r²SCAN relaxation in a fixed cell, 6 runs (5 atoms, 1,944 k-points, spin-polarised): from 18 s (3 steps) to 68 s (4 steps) on 16 vCPUs, summing to 3.5 min."]}}